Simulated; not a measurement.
{"formula": "MgGa", "space_group": "P4/mmm", "property": "relaxed structure and formation energy", "method": {"name": "r²SCAN", "program": "dft", "known_error": "On alloys and other crystals with few anions or none in our tests, it missed measured formation enthalpies by 0.05 eV per atom and volumes by 1.5% on average. Its competing phases and elements may have used any of our builds. Put on one zero, their energies agreed within 0.13 meV per atom in nine of ten, but about one magnetic run in fifty ended in another state."}, "notes": ["A learned potential took the relaxation's first steps, and DFT finished it. No distortion of lower symmetry was looked for, except any that an order of spins or orbitals brings, so the crystal may be unstable against one.", "The hull is built from a list of measured and predicted phases of these elements, in the same method. Most of those were relaxed by a learned potential and then loosely by DFT, which in a few left the potential's cell as it was.", "The states at the Fermi level are averaged over about 0.1 eV.", "The formation energy is relative to hcp Mg and α-Ga.", "The relaxed crystal is itself among the listed phases, one from the Materials Project."], "caution": "Some of these results are doubtful; see the notes after them.", "values": {"formation_energy_eV_per_atom": -0.127, "energy_above_hull_meV_per_atom": 46, "cohesive_energy_eV_per_atom": 2.4, "band_gap_eV": 0.0, "states_at_fermi_level_per_eV_per_atom": 0.31, "unenhanced_sommerfeld_coefficient_mJ_per_K2_per_mol_of_atoms": 0.74, "density_g_per_cm3": 4.24, "volume_Å3_per_atom": 18.39, "magnetic_order": "none", "dimensions_of_bonding": 3, "is_polar": false, "nearest_neighbours_Å": {"Mg–Ga": 2.94}, "neighbours": {"Mg": "8 Ga at 2.94 Å and 4 Mg at 3.01 Å [cuboctahedron]", "Ga": "8 Mg at 2.94 Å and 4 Ga at 3.01 Å [cuboctahedron]"}, "lowest_mixture_of_other_formulas": [{"formula": "Mg2Ga", "space_group": "P-62c", "share_of_atoms": 0.5, "formation_energy_eV_per_atom": -0.154, "structure_is_from": "the Materials Project"}, {"formula": "MgGa2", "space_group": "P6_3/mmc", "share_of_atoms": 0.5, "formation_energy_eV_per_atom": -0.149, "structure_is_from": "the Materials Project"}], "energy_above_that_mixture_meV_per_atom": 24}, "measured": ["Measured on MgGa (I41/a): formation enthalpy -21.07 kJ/mol, or -0.1092 eV/atom (derived from measured fusion and liquid mixing enthalpies, fusion and mixing calorimetry).", "Measured on MgGa (I41/a): volume 19.16 Å³/atom (diffraction)."], "structure": {"cell": {"a": 3.012, "c": 4.056}, "sites": [["Mg", "1a", 0, 0, 0], ["Ga", "1d", 0.5, 0.5, 0.5]], "relaxed_in": "r²SCAN", "before_relaxation": {"source": "a calculated one from the Materials Project", "space_group": "P4/mmm", "cell": {"a": 3.031, "c": 3.988}, "sites": [["Mg", "1a", 0, 0, 0], ["Ga", "1d", 0.5, 0.5, 0.5]]}}, "notes_on_the_results": {"notes": ["The crystal lies 46 meV per atom above another structure of this formula, one built by analogy with a form of CaGa, in space group Cmcm. That structure has a formation energy of −0.173 eV per atom and 19.8 Å³ per atom, and is listed with 4 atoms in its primitive cell. On its own mesh of k-points, that structure's gap is zero in r²SCAN.", "Another structure of this formula, one from the Materials Project in space group I4_1/a, lies 38 meV per atom below the crystal.", "No moments survive from a start with parallel spins."]}, "run_times": {"relaxation_and_ground_state": ["The learned potential PET-MAD, first guess at the structure, which DFT may not use (2 atoms): 11 s on 4 vCPUs (AMD EPYC).", "r²SCAN single point, 3 runs (2 atoms): from 6 s (256 k-points, spin-polarised) to 10 s (1,372 k-points, spin-polarised, light settings) on 4 vCPUs (Intel Xeon), summing to 22 s.", "r²SCAN relaxation, 2 runs (2 atoms, 5 steps): 10 s (2,304 k-points) and 18 s (5,632 k-points) on 4 vCPUs (Intel Xeon).", "r²SCAN single point with band energies (2 atoms, 1,134 k-points, bands at 481 k-points): 8 s on 4 vCPUs (Intel Xeon).", "Together these used 4.6 vCPU-minutes."]}}